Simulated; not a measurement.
{"fragment": "(CH3)3CNH2", "formula": "C4H11N", "face": "HfN(100)", "about": "Part of a network of reactions for the thermal atomic layer deposition of HfN on itself. The slab was cut from the crystal at rev-vdW-DF2's lattice (a = 4.529 Å), and is 6.9 Å thick, with its lowest 50% of atoms held and Hf and N outermost. In rev-vdW-DF2 it had the lowest surface energy of 6 endings with the film's own formula, of 6 low-index faces that aren't polar, each in its smallest cell. In rev-vdW-DF2's tests of this slab with Cl, CO and an adatom, a finer k-mesh than the energies' moved an energy of adsorption by up to 0.02 eV (1.1%), a wider cell (where the site was the same) by 0.01 eV (0.6%), and more held layers by 0.07 eV (3.0%), where the percentages are of those energies' mean size. Its low work function can bring the program's warning of density in the vacuum, but 7.5 Å more vacuum moved the energies of NH₃, NH₂ and Br by at most 0.001 eV (0.1% of their binding). Vibrations are taken on a rigid slab, so by the reduced mass the stretch of a bond to one of its N, other than H's, can be a quarter or more too low.", "method": "Plane-wave PAW DFT. rev-vdW-DF2 made the structures and vibrations, from starts that learned potentials proposed, and r²SCAN+rVV10, optB88-vdW and RPBE are single points on those structures. optB88-vdW is close kin to rev-vdW-DF2, so their agreement shows little, and RPBE has no dispersion, so it binds large fragments too weakly. A star marks what is adsorbed. Each fragment is alone in its cell on a clean face, where a film that grows is crowded and rough. Energies are electronic, with no zero-point energy unless they say so. The slab is Hf40N40, with its lowest 40 atoms held, in a cell of 1.03 nm² by 25 Å, with a dipole correction. Its k-mesh is 2×2 shifted for structures and 3×3 for energies, which are extrapolated from a Gaussian smearing of 0.2 eV. Each energy had a search for lower electronic states. rev-vdW-DF2's also tested for a magnet, and the other methods have spin only where it found one. Free molecules and solids were relaxed in rev-vdW-DF2 too, in cells and meshes of their own, and each method has one cutoff for them and the slab. Atoms count as bonded within 1.22 times the sum of their covalent radii plus 0.1 Å, and hollows of different stacking aren't told apart. Wavenumbers are with the slab held still, so by the reduced mass the stretch of a bond to one of its atoms is too low, by up to about half where that atom is much the lighter.", "search": "The learned potential PET-MAD relaxed 112 starts, which were made by docking it at random sites. It then tried 96 changes to the lowest. Another learned potential relaxed 144 more starts. DFT relaxed 2 of the proposed structures.", "known_errors": ["Against 9 binding energies of H, O and small molecules on Ru, Rh and Ir, derived from measurements, the mean absolute error was 0.33 eV (29% of the mean size) in rev-vdW-DF2, 0.49 (43%) in r²SCAN+rVV10, 0.33 (29%) in optB88-vdW and 0.29 (25%) in RPBE. In rev-vdW-DF2, all of them were too strong. RPBE's error is mostly that of NH₃ and two alkanes, which it binds too weakly or not at all. In rev-vdW-DF2, 7 differences between them of over 0.2 eV (0.61 on average) were 25% off, and 100% had the right sign. So rev-vdW-DF2 missed our pass mark (0.2 eV and 25%, with differences under 50% off and 85% right in sign). Trends between faces are barely tested. No measured case had a halogen, a precursor or a large ligand, or was on Mo or a compound.", "A random 75 early fragments were searched again, about three times as hard and from another seed. In rev-vdW-DF2 that found a state over 0.1 eV lower (3% of a mean formation energy) in 6 of them, by at most 0.8 eV. The larger ones among them had had about 50 to 65 starts on PET-MAD, where later ones have 112."], "adsorption_energy_eV": {"reaction": "(CH3)3CNH2(g) → (CH3)3CNH2*", "rev-vdW-DF2": -1.27, "r²SCAN+rVV10": -1.45, "optB88-vdW": -1.4, "RPBE": -0.29, "range": "1.16 eV, 105% of their mean size (0.18 eV without RPBE)", "signs": "agree"}, "formation_energy_eV": {"reaction": "4 CH4(g) + NH3(g) → (CH3)3CNH2* + 4 H2(g)", "rev-vdW-DF2": 1.33, "r²SCAN+rVV10": 1.48, "optB88-vdW": 1.2, "RPBE": 3.04, "range": "1.84 eV, 104% of their mean size (0.28 eV without RPBE)", "signs": "agree"}, "desorption": {"about": "Whole, by detailed balance with an ideal gas, assuming that every collision sticks with no barrier, on 15 sites a nm². It may react sooner. The adsorbate's atoms vibrate harmonically on a rigid slab, with imaginary modes and those under 50 cm⁻¹ raised to that, which understates the entropy of what is loosely bound.", "°C": [200, 300, 400], "rev-vdW-DF2_zero_point_change_on_adsorbing_eV": 0.04, "free_energy_of_adsorption_at_10_Pa_eV": {"rev-vdW-DF2": [0.02, 0.28, 0.53], "r²SCAN+rVV10": [-0.16, 0.1, 0.35], "optB88-vdW": [-0.1, 0.15, 0.41]}, "log10_rate_constant_per_s": {"rev-vdW-DF2": [4.2, 6.4, 7.9], "r²SCAN+rVV10": [2.3, 4.8, 6.5], "optB88-vdW": [2.9, 5.3, 6.9], "range": [1.9, 1.6, 1.4]}, "unbound_at_this_structure_or_too_weakly_bound_for_a_rate_in": ["RPBE"]}, "in_rev-vdW-DF2": {"bonded": "N to 1 Hf", "bonds_to_the_slab_Å": {"N14–Hf(s)": [2.41]}, "own_bonds_Å": {"C1–C5": 1.53, "C5–C6": 1.53, "C5–C10": 1.53, "C5–N14": 1.5}, "bader_charge_e": -0.09, "bader_charges_e": {"C1": 0.01, "C5": 0.33, "C6": 0.01, "C10": 0.02, "N14": -1.03}, "work_function_eV": {"clean": 2.87, "with_it": 2.31}, "d_band_centre_of_the_bonded_atoms_when_clean_eV": 1.44, "largest_move_of_a_slab_atom_Å": 0.08, "wavenumbers_cm-1": "35 46 49 96 121 177 232 273 283 318 361 388 426 495 551 734 879 907 913 939 980 999 1082 1108 1186 1247 1301 1336 1340 1370 1415 1427 1429 1435 1454 1458 1551 2899 2903 2930 2975 2976 2997 3006 3009 3014 3241 3300", "structure_Å": "C1 0.00 0.00 3.30; H2 0.13 -1.09 3.29; H3 -0.51 0.32 2.38; H4 -0.66 0.26 4.14; C5 1.34 0.72 3.44; C6 1.16 2.23 3.30; H7 2.13 2.75 3.28; H8 0.58 2.63 4.15; H9 0.60 2.46 2.38; C10 1.99 0.39 4.79; H11 2.97 0.88 4.89; H12 1.35 0.72 5.62; H13 2.14 -0.70 4.89; N14 2.24 0.25 2.34; H15 3.17 0.68 2.47; H16 2.41 -0.76 2.46; Hf(s) 2.03 0.38 -0.06"}, "run_times": ["a search for a fragment's poses with the learned potential PET-MAD (96 atoms): 793 s on 16 vCPUs (Intel Xeon).", "relaxations with a learned potential, and not DFT (96 atoms): 30 s on one shared H100.", "rev-vdW-DF2 relaxation of a slab, 3 runs (80 to 96 atoms): 41 to 1,387 s each on 16 vCPUs (AMD EPYC, Intel Xeon).", "rev-vdW-DF2 single point on a slab, with a search for lower electronic states, 3 runs (80 to 96 atoms): 50 to 817 s each on 16 vCPUs (AMD EPYC, Intel Xeon).", "r²SCAN+rVV10 single point on a slab, with a search for lower electronic states, 2 runs (80 to 96 atoms): 185 to 576 s each on 16 vCPUs (AMD EPYC, Intel Xeon).", "optB88-vdW single point on a slab, with a search for lower electronic states, 2 runs (80 to 96 atoms): 68 to 120 s each on 16 vCPUs (AMD EPYC).", "RPBE single point on a slab, with a search for lower electronic states, 2 runs (80 to 96 atoms): 60 to 81 s each on 16 vCPUs (AMD EPYC).", "rev-vdW-DF2 force constants of an adsorbate by finite differences in the DFT code, 3 runs (96 atoms): 634 to 790 s each on 16 vCPUs (AMD EPYC)."]}